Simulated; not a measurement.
{"formula": "Ho2Si2O7", "space_group": "Pnma", "property": "orbital make-up of the electronic states", "method": {"name": "r²SCAN, with Löwdin's projections of the states", "program": "our DFT code", "known_error": "In our tests on 61 crystals, our DFT code and VASP agreed within 0.05 eV on a centre and 1 point on a share nine times in ten, but another choice of orbitals often changes a share by 10 to 60% of itself, and typically moves a centre by 0.1 eV, or by 0.3 for an early metal's d and 0.7 for a metal's p."}, "notes": ["Our DFT code projects the states on free atoms' orbitals, made orthogonal by Löwdin's method, and our own script averages over energy, so counts and shares are approximate.", "A shell's centre is the mean energy of the middle 80% of its filled states, over all its element's atoms, and its marks are the means around their 10% and 90% points. Its count includes its share of the bonds, so a formally empty shell has one too.", "What a shell has below the lowest energy that is counted, as in the 2s bands of N, O and F, is left out, so its count can be short.", "Energies are from the valence-band top, and states are counted down to −12 eV. A shell may have gaps between its marks, so its centre is a mean and needn't be a level. Weight in a distant band can pull a mark far out, and the centre too.", "The shares of the highest filled and the lowest empty state are means over any states that are degenerate with them. Those within 0.3 eV can differ, since a flatter band nearby can outweigh that state.", "The d shell of Ho is wide enough to take in part of the neighbours' states, so its weight in the filled states can be too high.", "The remaining notes are on the crystal's structure and ground state.", "Ho is calculated as trivalent, with its 4f electrons held in the core, so their moment and levels are left out. Its PAW file is pslibrary's, regenerated with an added f projector that was set by agreement with VASP.", "The gap in r²SCAN is usually too narrow, but the 4f levels that are left out, above all Pr's and Tb's, can really lie inside a wide gap, and make the real one narrower still."], "caution": "Some of these results are doubtful; see the notes after them.", "structure": {"cell": {"a": 13.592, "b": 8.091, "c": 5.014}, "sites": [["Ho", "8d", 0.1252, 0.0105, 0.1612], ["Si", "4c", 0.182, 0.25, 0.6216], ["Si", "4c", 0.4587, 0.25, 0.1248], ["O", "4c", 0.0799, 0.25, 0.4372], ["O", "4c", 0.1554, 0.25, 0.9339], ["O", "4c", 0.399, 0.25, 0.8464], ["O", "8d", 0.0481, 0.5799, 0.7918], ["O", "8d", 0.2335, 0.0846, 0.5092]], "relaxed_in": "r²SCAN", "starting_structure": "a calculated one from the Open Quantum Materials Database"}, "values": {"filled_shells": {"Ho 5d": {"electrons_per_atom": 1.1, "centre_eV": -2.82, "lower_mark_eV": -4.9, "upper_mark_eV": -1.1}, "Si 3p": {"electrons_per_atom": 0.9, "centre_eV": -3.89, "lower_mark_eV": -6.4, "upper_mark_eV": -1.9}, "O 2p": {"electrons_per_atom": 5.1, "centre_eV": -2.33, "lower_mark_eV": -5.1, "upper_mark_eV": -0.6}}, "shares_within_0.3_eV_of_the_valence_band_top_percent": {"O 2p": 96, "Ho 5d": 2, "Si 3p": 1, "the rest": 1}, "shares_within_0.3_eV_of_the_conduction_band_bottom_percent": {"O 2p": 4, "Ho 5d": 3, "Si 3p": 2, "the rest": 91}, "shares_of_the_highest_filled_state_percent": {"O 2p": 97, "Ho 5d": 1, "the rest": 1}, "shares_of_the_lowest_empty_state_percent": {"Si 3p": 2, "O 2p": 2, "Ho 5d": 2, "the rest": 95}}, "ground_state": {"method": "r²SCAN", "program": "our DFT code", "energy_above_hull_meV_per_atom": 8, "magnetic_order_without_4f_moments": "none"}, "notes_on_the_results": {"notes": ["The rest of the states lies in shells that aren't named, such as most elements' outer s, or in no orbital, as between the atoms. At the conduction-band bottom it is so large that the named shells are a poor description. Most metals' empty p shells aren't projected on, so their neighbours' counts and shares take in part of that weight.", "The remaining notes are on the crystal's structure and ground state.", "The crystal lies 8 meV per atom above another structure of this formula, one built by analogy with a form of Er₂Si₂O₇, in space group C2/m."]}, "run_times": {"this_property": ["Our DFT code, r²SCAN single point with density of states (44 atoms, 45 k-points, 308-point k-mesh for the density of states): 73 s on 16 vCPUs (AMD EPYC)."]}}